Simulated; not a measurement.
{"formula": "Ta2NiRu5B2", "space_group": "P4/mbm", "property": "Mössbauer parameters", "of": {"nucleus": "99Ru"}, "method": {"name": "r²SCAN", "program": "dft", "known_error": "In our tests its isomer shifts missed 11 measured ones by 0.06 mm/s on average, of a range of 1.9."}, "notes": ["The parameters are for atoms at rest. Velocities are for the γ ray of 89.4 keV. The coupling is eQVzz, for the excited level's tabulated quadrupole moment Q of +231 mb (Stone, IAEA, INDC(NDS)-0833, 2021). A site's number counts its element's sites in the structure's order.", "The hyperfine field rests on the calculated magnetic order, leaves out its orbital and dipolar parts, which can be as large, and isn't given as a value. In our tests on two oxides, with parallel spins, it was 0.9 and 2.9 times the measured one.", "The isomer shift is against Ru metal, from the density at the nucleus by a straight line that is fitted to the measured shifts of 11 sites. Four of those are complex ions, which we calculated in salts of our own choice. We haven't compared this nucleus's calculated couplings with measured ones.", "Spin–orbit coupling is left out, which can move the gradients at and beside Ta. In our tests it moved some heavy elements' by next to nothing, and Bi's in Bi₂Se₃ by over half.", "The gradients are those of the magnetic state, whose order, uneven filling of the orbitals or slight distortion can give a site a gradient or an asymmetry that the structure's symmetry forbids.", "The remaining notes are on the crystal's structure and ground state.", "r²SCAN can give a metal moments that are too large, or that the real one lacks, and can choose the wrong order."], "structure": {"cell": {"a": 9.147, "c": 2.99}, "sites": [["Ta", "4g", 0.1771, 0.6771, 0], ["Ni", "2a", 0, 0, 0], ["Ru", "2c", 0, 0.5, 0.5], ["Ru", "8j", 0.0727, 0.2123, 0.5], ["B", "4g", 0.3744, 0.8744, 0]], "relaxed_in": "r²SCAN", "starting_structure": "a calculated one from the Alexandria database"}, "values": {"sites": {"Ru1": {"isomer_shift_mm_per_s": -0.06, "quadrupole_coupling_mm_per_s": 0.45, "Vzz_1e21_V_per_m2": 5.83, "asymmetry": 0.65, "Vzz_axis": "along c", "contact_hyperfine_field_T": null}, "Ru2": {"isomer_shift_mm_per_s": -0.15, "quadrupole_coupling_mm_per_s": -0.19, "Vzz_1e21_V_per_m2": -2.44, "asymmetry": 0.43, "Vzz_axis": "at right angles to c", "contact_hyperfine_field_T": null}}, "mean_isomer_shift_mm_per_s": -0.13}, "ground_state": {"method": "r²SCAN", "program": "dft", "energy_above_hull_meV_per_atom": 21, "magnetic_order": "antiferromagnetic"}, "notes_on_the_results": {"notes": ["At Ru1 the calculation gives a contact hyperfine field of zero.", "At Ru2 the calculation gives a contact hyperfine field of zero.", "By Löwdin's projections, Ru1's d orbitals hold 7.22 electrons, and dxy + dx²−y² − (dxz + dyz)/2 − dz² is +0.07, with z along the axis of Vzz; Ru2's d orbitals hold 7.29 electrons, and dxy + dx²−y² − (dxz + dyz)/2 − dz² is −0.09, with z along the axis of Vzz. These counts move charge from anions to cations, so they compare only between sites with like neighbours, and to about 0.03 electron. A positive imbalance makes Vzz more positive, but uneven p orbitals, which aren't counted, often outweigh it."]}, "run_times": {"this_property": ["r²SCAN single point with electric field gradients, 2 runs (40 atoms, spin-polarised): 3.6 min (175 k-points) and 4.1 min (192 k-points) on 16 vCPUs (Intel Xeon).", "r²SCAN single point (40 atoms, 180 k-points, spin-polarised): 8.9 min on 16 vCPUs (Intel Xeon).", "Together these used 4.4 vCPU-hours."]}}